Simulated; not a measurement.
{"series": "Crystals in Pm-3m with 3 Au and 1 X in the primitive cell: Hall coefficients", "what_changes": "the element X, and at times its site or the structure's type", "about": "These values are gathered from the members' own records, and the series may have further members that aren't given here. A pair of members is compared in the methods that have both. The methods disagree on it if two put it in opposite orders, each by more than any stated margin, and it's otherwise too close to tell if one is within that margin. Signs are counted likewise. A percentage is null where the mean size is within the margin. Agreement between methods doesn't show that they're right.", "quantities": [{"quantity": "the mean weak-field Hall coefficient at 295 K, for equal mean free paths, in 1e-10 m³/C", "methods_and_checks": ["Plane-wave PAW DFT, on perfect crystals at zero pressure, some of which may really be disordered, or stable only at another pressure or temperature. The main method is r²SCAN. Every method takes the main one's 0 K lattice. The transport is semiclassical, and the scattering isn't calculated: all states are assumed to have equal paths. The mean is a third of the Hall tensor's trace, and is negative for electrons. Our Hall coefficients missed their lab check, which was fixed beforehand for equal paths. In 15 nonmagnetic compounds at room temperature, two of them silicides and none an aluminide, the main method's differed from the measured ones by a median 59%, with one sign wrong, and 5 of 14 elements' signs were wrong too. For equal times the compounds' differed by 57%, with no sign wrong. With the phonons' own scattering they differed by 39%, with no sign wrong, in the 14 that gave a value. Most of the measurements are of films or were read off figures, and three doubtful ones were left out. Other studies of three of our worst misses, which we looked for only afterwards, differ from those used by up to tenfold and lie nearer to ours, so these figures may overstate our errors up to twofold."], "members": [{"member": "LiAu3 (Pm-3m)", "note": "The mean Hall coefficient's sign depends on the scattering: r²SCAN's for equal paths is the opposite of that for equal times and the phonons' own scattering in r²SCAN and RPBE, and so may be wrong. In r²SCAN its bands' parts of the mean Hall coefficient for equal paths nearly cancel, so unequal scattering could change even its sign.", "r²SCAN": -0.478, "PBEsol": -0.722, "LAK": -0.318, "HSE06": -0.882, "r²SCAN with spin–orbit coupling": 0.01}, {"member": "CuAu3 (Pm-3m)", "note": "In r²SCAN its bands' parts of the mean Hall coefficient for equal paths nearly cancel, so unequal scattering could change even its sign.", "r²SCAN": -0.692, "PBEsol": -0.671, "LAK": -0.696, "HSE06": -0.757, "r²SCAN with spin–orbit coupling": -0.739}, {"member": "Au3Cd (Pm-3m)", "r²SCAN": -0.644, "PBEsol": -0.751, "LAK": -0.516, "HSE06": -0.582, "r²SCAN with spin–orbit coupling": -0.562}], "agreement": {"margin": 0.05, "all methods": {"on_each_member's_sign": {"agree": 2, "disagree": 0, "too_close_to_tell": 1}, "on_each_pair's_order": {"agree": 0, "disagree": 3}}, "PBEsol against r²SCAN": {"on_each_member's_sign": {"agree": 3, "disagree": 0}, "on_each_pair's_order": {"agree": 0, "disagree": 1, "too_close_to_tell": 2}, "mean_difference": -0.11, "mean_absolute_difference_as_percent_of_the_mean_size": 20.5, "mean_absolute_difference_in_changes_between_members_as_percent_of_their_mean_size": 123.8}, "LAK against r²SCAN": {"on_each_member's_sign": {"agree": 3, "disagree": 0}, "on_each_pair's_order": {"agree": 2, "disagree": 0, "too_close_to_tell": 1}, "mean_difference": 0.0947, "mean_absolute_difference_as_percent_of_the_mean_size": 16.1, "mean_absolute_difference_in_changes_between_members_as_percent_of_their_mean_size": 76.6}, "HSE06 against r²SCAN": {"on_each_member's_sign": {"agree": 3, "disagree": 0}, "on_each_pair's_order": {"agree": 0, "disagree": 2, "too_close_to_tell": 1}, "mean_difference": -0.136, "mean_absolute_difference_as_percent_of_the_mean_size": 29.3, "mean_absolute_difference_in_changes_between_members_as_percent_of_their_mean_size": 217.8}, "r²SCAN with spin–orbit coupling against r²SCAN": {"on_each_member's_sign": {"agree": 2, "disagree": 0, "too_close_to_tell": 1}, "on_each_pair's_order": {"agree": 2, "disagree": 0, "too_close_to_tell": 1}, "mean_difference": 0.174, "mean_absolute_difference_as_percent_of_the_mean_size": 34.0, "mean_absolute_difference_in_changes_between_members_as_percent_of_their_mean_size": 250.0}}}, {"quantity": "the mean weak-field Hall coefficient at 295 K, for equal relaxation times, in 1e-10 m³/C", "methods_and_checks": ["Plane-wave PAW DFT, on perfect crystals at zero pressure, some of which may really be disordered, or stable only at another pressure or temperature. The main method is r²SCAN. Every method takes the main one's 0 K lattice. The transport is semiclassical, and the scattering isn't calculated: all states are assumed to have equal times. The mean is a third of the Hall tensor's trace, and is negative for electrons. Our Hall coefficients missed their lab check, which was fixed beforehand for equal paths. In 15 nonmagnetic compounds at room temperature, two of them silicides and none an aluminide, the main method's differed from the measured ones by a median 59%, with one sign wrong, and 5 of 14 elements' signs were wrong too. For equal times the compounds' differed by 57%, with no sign wrong. With the phonons' own scattering they differed by 39%, with no sign wrong, in the 14 that gave a value. Most of the measurements are of films or were read off figures, and three doubtful ones were left out. Other studies of three of our worst misses, which we looked for only afterwards, differ from those used by up to tenfold and lie nearer to ours, so these figures may overstate our errors up to twofold."], "members": [{"member": "LiAu3 (Pm-3m)", "note": "The mean Hall coefficient's sign depends on the scattering: r²SCAN's for equal paths is the opposite of that for equal times and the phonons' own scattering in r²SCAN and RPBE, and so may be wrong. In r²SCAN its bands' parts of the mean Hall coefficient for equal paths nearly cancel, so unequal scattering could change even its sign.", "r²SCAN": 0.867, "PBEsol": 0.751, "LAK": 0.787, "HSE06": 0.259, "r²SCAN with spin–orbit coupling": 2.42}, {"member": "CuAu3 (Pm-3m)", "note": "In r²SCAN its bands' parts of the mean Hall coefficient for equal paths nearly cancel, so unequal scattering could change even its sign.", "r²SCAN": -0.66, "PBEsol": -0.672, "LAK": -0.639, "HSE06": -0.51, "r²SCAN with spin–orbit coupling": -0.402}, {"member": "Au3Cd (Pm-3m)", "r²SCAN": -0.366, "PBEsol": -0.351, "LAK": -0.378, "HSE06": -0.37, "r²SCAN with spin–orbit coupling": -0.26}], "agreement": {"margin": 0.05, "all methods": {"on_each_member's_sign": {"agree": 3, "disagree": 0}, "on_each_pair's_order": {"agree": 3, "disagree": 0}}, "PBEsol against r²SCAN": {"on_each_member's_sign": {"agree": 3, "disagree": 0}, "on_each_pair's_order": {"agree": 3, "disagree": 0}, "mean_difference": -0.0377, "mean_absolute_difference_as_percent_of_the_mean_size": 7.6, "mean_absolute_difference_in_changes_between_members_as_percent_of_their_mean_size": 8.6}, "LAK against r²SCAN": {"on_each_member's_sign": {"agree": 3, "disagree": 0}, "on_each_pair's_order": {"agree": 3, "disagree": 0}, "mean_difference": -0.0237, "mean_absolute_difference_as_percent_of_the_mean_size": 6.0, "mean_absolute_difference_in_changes_between_members_as_percent_of_their_mean_size": 6.6}, "HSE06 against r²SCAN": {"on_each_member's_sign": {"agree": 3, "disagree": 0}, "on_each_pair's_order": {"agree": 3, "disagree": 0}, "mean_difference": -0.154, "mean_absolute_difference_as_percent_of_the_mean_size": 40.3, "mean_absolute_difference_in_changes_between_members_as_percent_of_their_mean_size": 49.6}, "r²SCAN with spin–orbit coupling against r²SCAN": {"on_each_member's_sign": {"agree": 3, "disagree": 0}, "on_each_pair's_order": {"agree": 3, "disagree": 0}, "mean_difference": 0.639, "mean_absolute_difference_as_percent_of_the_mean_size": 101.3, "mean_absolute_difference_in_changes_between_members_as_percent_of_their_mean_size": 94.8}}}, {"quantity": "the mean weak-field Hall coefficient at 295 K, for the phonons' own scattering, in 1e-10 m³/C", "methods_and_checks": ["Plane-wave PAW DFT, on perfect crystals at zero pressure, some of which may really be disordered, or stable only at another pressure or temperature. The main method is r²SCAN. The linearised Boltzmann equation was solved at 295 K, at each functional's own 0 K lattice and without spin–orbit coupling, with harmonic phonons and their couplings from density-functional perturbation theory. It leaves out thermal expansion, anharmonicity, defects and all other scattering. The mean is a third of the Hall tensor's trace, and is negative for electrons. Our Hall coefficients missed their lab check, which was fixed beforehand for equal paths. In 15 nonmagnetic compounds at room temperature, two of them silicides and none an aluminide, the main method's differed from the measured ones by a median 59%, with one sign wrong, and 5 of 14 elements' signs were wrong too. For equal times the compounds' differed by 57%, with no sign wrong. With the phonons' own scattering they differed by 39%, with no sign wrong, in the 14 that gave a value. Most of the measurements are of films or were read off figures, and three doubtful ones were left out. Other studies of three of our worst misses, which we looked for only afterwards, differ from those used by up to tenfold and lie nearer to ours, so these figures may overstate our errors up to twofold."], "members": [{"member": "LiAu3 (Pm-3m)", "note": "In PBEsol the program puts the Hall tensor's numerical error at over 5%. In RPBE the resistivity hadn't converged with the scattering's mesh.", "r²SCAN": 0.831, "PBEsol": 0.023, "RPBE": 0.87}, {"member": "CuAu3 (Pm-3m)", "r²SCAN": -0.461, "PBEsol": -0.347, "RPBE": -0.553}, {"member": "Au3Cd (Pm-3m)", "r²SCAN": -0.497, "PBEsol": -0.567, "RPBE": -0.555}], "agreement": {"margin": 0.05, "all methods": {"on_each_member's_sign": {"agree": 2, "disagree": 0, "too_close_to_tell": 1}, "on_each_pair's_order": {"agree": 2, "disagree": 0, "too_close_to_tell": 1}}, "PBEsol against r²SCAN": {"on_each_member's_sign": {"agree": 2, "disagree": 0, "too_close_to_tell": 1}, "on_each_pair's_order": {"agree": 2, "disagree": 0, "too_close_to_tell": 1}, "mean_difference": -0.255, "mean_absolute_difference_as_percent_of_the_mean_size": 55.4, "mean_absolute_difference_in_changes_between_members_as_percent_of_their_mean_size": 69.4}, "RPBE against r²SCAN": {"on_each_member's_sign": {"agree": 3, "disagree": 0}, "on_each_pair's_order": {"agree": 2, "disagree": 0, "too_close_to_tell": 1}, "mean_difference": -0.037, "mean_absolute_difference_as_percent_of_the_mean_size": 10.6, "mean_absolute_difference_in_changes_between_members_as_percent_of_their_mean_size": 9.9}}}, {"quantity": "the transverse magnetoresistance at 295 K, in 10 T and for a path of 10 nm, in %", "methods_and_checks": ["Plane-wave PAW DFT, on perfect crystals at zero pressure, some of which may really be disordered, or stable only at another pressure or temperature. The main method is r²SCAN. Every method takes the main one's 0 K lattice. The transport is semiclassical, and the scattering isn't calculated: all states are assumed to have equal paths. It's a mean over three axes at right angles, and has no lab check."], "members": [{"member": "LiAu3 (Pm-3m)", "r²SCAN": 2.7, "PBEsol": 2.8, "LAK": 2.8, "HSE06": 2.8, "r²SCAN with spin–orbit coupling": 2.5}, {"member": "CuAu3 (Pm-3m)", "r²SCAN": 3.0, "PBEsol": 3.1, "LAK": 3.1, "HSE06": 2.9, "r²SCAN with spin–orbit coupling": 2.9}, {"member": "Au3Cd (Pm-3m)", "r²SCAN": 2.4, "PBEsol": 2.3, "LAK": 2.6, "HSE06": 2.3, "r²SCAN with spin–orbit coupling": 2.1}], "agreement": {"margin": 0.01, "all methods": {"on_each_member's_sign": {"agree": 3, "disagree": 0}, "on_each_pair's_order": {"agree": 3, "disagree": 0}}, "PBEsol against r²SCAN": {"on_each_member's_sign": {"agree": 3, "disagree": 0}, "on_each_pair's_order": {"agree": 3, "disagree": 0}, "mean_difference": 0.0333, "mean_absolute_difference_as_percent_of_the_mean_size": 3.7, "mean_absolute_difference_in_changes_between_members_as_percent_of_their_mean_size": 33.3}, "LAK against r²SCAN": {"on_each_member's_sign": {"agree": 3, "disagree": 0}, "on_each_pair's_order": {"agree": 3, "disagree": 0}, "mean_difference": 0.133, "mean_absolute_difference_as_percent_of_the_mean_size": 4.9, "mean_absolute_difference_in_changes_between_members_as_percent_of_their_mean_size": 16.7}, "HSE06 against r²SCAN": {"on_each_member's_sign": {"agree": 3, "disagree": 0}, "on_each_pair's_order": {"agree": 3, "disagree": 0}, "mean_difference": -0.0333, "mean_absolute_difference_as_percent_of_the_mean_size": 3.7, "mean_absolute_difference_in_changes_between_members_as_percent_of_their_mean_size": 33.3}, "r²SCAN with spin–orbit coupling against r²SCAN": {"on_each_member's_sign": {"agree": 3, "disagree": 0}, "on_each_pair's_order": {"agree": 3, "disagree": 0}, "mean_difference": -0.2, "mean_absolute_difference_as_percent_of_the_mean_size": 7.4, "mean_absolute_difference_in_changes_between_members_as_percent_of_their_mean_size": 33.3}}}]}